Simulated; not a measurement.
{"formula": "Zn2Pt2O7", "space_group": "Fd-3m", "property": "magnetic ordering temperature, exchange couplings and magnons", "method": {"name": "r²SCAN linear response, with a classical Monte Carlo", "program": "The DFT code and UppASD 6.0.2"}, "notes": ["These values belong to the calculated collinear order, which may well not be the real one, and another order would have others.", "The spins are turned slightly, with all the electrons free to relax, and the energy is mapped on E = −Σ J e·e over pairs of unit vectors, so a positive J favours parallel spins.", "The Curie–Weiss temperature is much rougher than an ordering temperature, and can have the wrong sign where couplings compete.", "A coupling's neighbours are the number of such pairs that an atom of its first site has, on average.", "An element's sites are numbered as they come in the structure.", "The values leave out spin–orbit coupling.", "The remaining notes are on the crystal's structure and ground state.", "Without a U, r²SCAN can turn an insulating oxide or halide with moments into a metal.", "r²SCAN can give a metal moments that are too large, or that the real one lacks, and can choose the wrong order."], "caution": "Some of these results are doubtful; see the notes after them.", "values": {"curie_temperature_K": 150, "mean_field_temperature_K": 212, "curie_weiss_temperature_K": 199, "model_keeps_the_order": true, "magnon_bandwidth_meV": 416, "spin_wave_stiffness_meV_Å2": 403, "exchange_stiffness_pJ_per_m": 2.3, "mean_spins_with_what_they_induce_μB": {"Pt": 0.59, "O1": 0.54}, "chief_couplings": [{"pair": "Pt–Pt", "distance_Å": 3.47, "neighbours": 6, "J_meV": 3.96}, {"pair": "Pt–Pt", "distance_Å": 6.02, "neighbours": 12, "J_meV": -1.25}, {"pair": "Pt–Pt", "distance_Å": 6.95, "neighbours": 6, "J_meV": 1.55}, {"pair": "Pt–Pt", "distance_Å": 6.95, "neighbours": 6, "J_meV": -1.06}, {"pair": "Pt–O1", "distance_Å": 4.07, "neighbours": 6, "J_meV": 5.91}, {"pair": "Pt–O1", "distance_Å": 6.38, "neighbours": 8, "J_meV": -0.64}, {"pair": "O1–O1", "distance_Å": 4.26, "neighbours": 4, "J_meV": 6.64}, {"pair": "O1–O1", "distance_Å": 6.95, "neighbours": 12, "J_meV": -1.52}]}, "structure": {"origin_choice": 2, "cell": {"a": 9.828}, "sites": [["Zn", "16c", 0, 0, 0], ["Pt", "16d", 0.5, 0.5, 0.5], ["O", "8a", 0.125, 0.125, 0.125], ["O", "48f", 0.4104, 0.125, 0.125]], "relaxed_in": "r²SCAN", "starting_structure": "a calculated one from the Alexandria database"}, "ground_state": {"method": "r²SCAN", "program": "dft", "energy_above_hull_meV_per_atom": 126, "magnetic_order": "ferromagnetic"}, "notes_on_the_results": {"notes": ["No d or f shell in it has a moment of over 0.25 μB, so the model takes the atoms with the largest moments for its spins. Such moments needn't act as rigid spins, so its temperatures may be far off.", "An oxide or a halide without a gap is often a false metal, whose couplings can be far from the real crystal's.", "In this calculation it is a metal. The moment on O2 (0.13 μB) counts as induced, and not as a spin. Induced moments are by Hirshfeld's partitioning.", "All of one atom's couplings add up to: Pt +43.7, O1 +71.2 meV. The model fades them out between 12 and 24 Å, and each sum is of the faded ones, though the chief couplings are given whole.", "In the model this order is stable against every small turn, so no spiral, canting or other order lies lower.", "Moments this small change their size as they turn, which the model leaves out, so the temperatures may be wrong by a factor of two or more. Couplings that oppose this order cancel 44% of those that favour it. The Monte Carlo's figure is sensitive to errors in that share.", "The magnons are from linear spin-wave theory without anisotropy. The higher magnons would be broadened by the electrons' spin flips. The model holds these small moments at a fixed size, so its magnons may be far off.", "The response is on a k-mesh of 343 points, with a smearing of 0.1 eV.", "A metal's distant couplings converge slowly. In our test on 142 metals of up to 16 atoms, by the force theorem, a k-mesh 1.5 times as fine, with the couplings faded out by 36 Å, changed the mean-field temperature by a median 1%. It changed those stiffnesses and magnon speeds that we would give as values by a median 3%, and one in ten by over 14%, and it reversed the order's stability against small turns in 9 of the metals.", "The remaining notes are on the crystal's structure and ground state.", "Spin–orbit coupling takes the ground state's largest spin moment from 0.29 to 0.18 μB."]}, "run_times": {"this_property": ["r²SCAN single point (22 atoms, 4×4×4 k-mesh, spin-polarised, light settings): 12 s on 4 vCPUs (AMD EPYC).", "r²SCAN single point with exchange couplings (22 atoms, 7×7×7 k-mesh, spin-polarised): 18 min on 8 vCPUs (Intel Xeon).", "UppASD, classical Heisenberg Monte Carlo temperature scan with the model's ground state and spin waves (6 spins and 4,356 couplings per cell, supercells of some thousands of spins): 4.2 min on 4 vCPUs (AMD EPYC).", "Together these used 2.6 vCPU-hours."]}}